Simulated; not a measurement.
{"series": "W adatoms on θ-TaN(0001), with different endings", "what_changes": "the surface's ending", "about": "These values are gathered from the members' own records, and the series may have further members that aren't given here. A pair of members is compared in the methods that have both. The methods disagree on it if two put it in opposite orders, each by more than any stated margin, and it's otherwise too close to tell if one is within that margin. Signs are counted likewise. A percentage is null where the mean size is within the margin. Agreement between methods doesn't show that they're right.", "quantities": [{"quantity": "adsorption energy, in eV", "methods_and_checks": ["Plane-wave PAW in the DFT code. Sites and paths were searched on a learned potential that was corrected to each member's first method, and were converged in every semilocal one, while any hybrid's values are single points. An adsorption energy is from the clean slab and the free atom, and is negative where the atom binds. Against 26 measured adsorption energies of metal atoms, nearly all on metals, r²SCAN+rVV10's median error is 26% (0.53 eV; always guessing the measured median gives 15%), and it binds too strongly in 21. That misses our mark of 10%."], "members": [{"member": "bare θ-TaN(0001), ending in Ta", "note": "Its own record lists a doubt.", "rev-vdW-DF2": -6.954, "r²SCAN+rVV10": -6.482, "RPBE": -5.991}, {"member": "θ-TaN(0001), with a full layer of NH in the places of the next N", "note": "Its own record lists a doubt, and the adatom is only metastable on the surface. A rearranged structure has an adsorption energy of -7.98 eV in rev-vdW-DF2. Its lowest site has opened a bond of the surface's caps.", "rev-vdW-DF2": -6.673, "r²SCAN+rVV10": -6.261, "RPBE": -5.533}], "agreement": {"margin": 0.02, "all methods": {"on_each_member's_sign": {"agree": 2, "disagree": 0}, "on_each_pair's_order": {"agree": 1, "disagree": 0}}, "r²SCAN+rVV10 against rev-vdW-DF2": {"on_each_member's_sign": {"agree": 2, "disagree": 0}, "on_each_pair's_order": {"agree": 1, "disagree": 0}, "mean_difference": 0.442, "mean_absolute_difference_as_percent_of_the_mean_size": 6.5, "mean_absolute_difference_in_changes_between_members_as_percent_of_their_mean_size": 21.4}, "RPBE against rev-vdW-DF2": {"on_each_member's_sign": {"agree": 2, "disagree": 0}, "on_each_pair's_order": {"agree": 1, "disagree": 0}, "mean_difference": 1.05, "mean_absolute_difference_as_percent_of_the_mean_size": 15.4, "mean_absolute_difference_in_changes_between_members_as_percent_of_their_mean_size": 63.0}}}]}